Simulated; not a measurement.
{"formula": "SrRhCuSi2", "space_group": "I-4m2", "property": "orbital make-up of the electronic states", "method": {"name": "r²SCAN, with Löwdin's projections of the states", "program": "our DFT code", "known_error": "In our tests on 61 crystals, our DFT code and VASP agreed within 0.05 eV on a centre and 1 point on a share nine times in ten, but another choice of orbitals often changes a share by 10 to 60% of itself, and typically moves a centre by 0.1 eV, or by 0.3 for an early metal's d and 0.7 for a metal's p."}, "notes": ["Our DFT code projects the states on free atoms' orbitals, made orthogonal by Löwdin's method, and our own script averages over energy, so counts and shares are approximate.", "A shell's centre is the mean energy of the middle 80% of its filled states, over all its element's atoms, and its marks are the means around their 10% and 90% points. Its count includes its share of the bonds, so a formally empty shell has one too.", "Energies are from the Fermi level, and states are counted down to −12 eV, or −17 for Si 3p. A shell may have gaps between its marks, so its centre is a mean and needn't be a level. Weight in a distant band can pull a mark far out, and the centre too.", "Densities of states are of both spins, and are converged to about 5%, except beside narrow peaks and in dips. Those at the Fermi level are averaged over about 0.1 eV, so beside a steep edge they take in its tail.", "The rest of the states lies in shells that aren't named, such as most elements' outer s, or in no orbital, as between the atoms. Most metals' empty p shells aren't projected on, so their neighbours' counts and shares take in part of that weight.", "The empty d shell of Sr is projected on for the shares, and not for the counts.", "The d shell of Sr is wide enough to take in part of the neighbours' states, so its weight at the Fermi level can be too high."], "values": {"filled_shells": {"Rh 4d": {"electrons_per_atom": 8.5, "centre_eV": -2.97, "lower_mark_eV": -5.0, "upper_mark_eV": -1.0}, "Cu 3d": {"electrons_per_atom": 9.7, "centre_eV": -3.67, "lower_mark_eV": -4.6, "upper_mark_eV": -2.6}, "Si 3p": {"electrons_per_atom": 3.2, "centre_eV": -3.19, "lower_mark_eV": -5.8, "upper_mark_eV": -0.5}}, "states_at_the_fermi_level_per_eV_per_atom": 0.55, "mean_states_per_eV_per_atom_in_ranges_from_the_fermi_level": {"−1.5 to 0 eV": 0.53, "−0.3 to 0 eV": 0.53, "0 to 0.3 eV": 0.53, "0 to 1.5 eV": 0.39}, "shares_at_the_fermi_level_percent": {"Si 3p": 34, "Rh 4d": 31, "Sr 4d": 17, "Cu 3d": 6, "the rest": 12}, "states_at_the_fermi_level_per_eV_per_atom_of_its_element": {"Sr 4d": 0.47, "Rh 4d": 0.85, "Cu 3d": 0.18, "Si 3p": 0.47}}, "structure": {"cell": {"a": 4.165, "c": 10.149}, "sites": [["Sr", "2a", 0, 0, 0], ["Rh", "2c", 0, 0.5, 0.25], ["Cu", "2d", 0, 0.5, 0.75], ["Si", "4e", 0, 0, 0.3692]], "relaxed_in": "r²SCAN", "starting_structure": "a calculated one from the Alexandria database"}, "ground_state": {"method": "r²SCAN", "program": "our DFT code", "energy_above_hull_meV_per_atom": 95, "magnetic_order": "none"}, "notes_on_the_results": {"notes": ["Within 1.5 eV of the Fermi level the density of states, per eV and atom and averaged over about 0.1 eV, is highest (0.72) at −0.70 eV. It stays above half of that from −1.38 to +0.78 eV. Within 1.5 eV of the Fermi level it is lowest (0.24) at the upper end of that range."]}, "run_times": {"this_property": ["Our DFT code, r²SCAN single point with density of states, 2 runs (5 atoms, 9×9×9 k-mesh, 17×17×17 k-mesh for the density of states): 43 s each on 4 vCPUs (AMD EPYC).", "Of these, the runs added for the analysis of the shells (methods run: r²SCAN) used 2.9 vCPU-minutes.", "Of these, the runs added for the analysis of the Fermi level (methods run: r²SCAN) used 2.9 vCPU-minutes.", "A calculation may also rest on runs that weren't added for it."]}}